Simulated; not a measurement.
{"formula": "LaTaON2", "space_group": "Pmc2_1", "property": "spin–orbit splittings at the band edges", "method": {"name": "r²SCAN with spin–orbit coupling", "program": "dft", "known_error": "In our tests on 11 semiconductors with no atom heavier than tellurium, r²SCAN's split-off energies were typically 5% under the measured ones (in Carrier and Wei, arXiv:cond-mat/0403409), while its gaps are usually too narrow, and its spin splittings have had only one test against measurement (Sakano et al., arXiv:1205.3005)."}, "notes": ["The bands, and so the gap, were made self-consistent with spin–orbit coupling, with no atom moved.", "Coordinates of k are in the reciprocal axes of the conventional cell.", "The remaining notes are on the crystal's structure and ground state.", "The gap in r²SCAN is typically 20 to 30% too narrow, by our tests."], "structure": {"cell": {"a": 4.083, "b": 5.685, "c": 5.747}, "sites": [["La", "2a", 0, 0.2477, 0], ["Ta", "2b", 0.5, 0.2594, 0.4846], ["O", "2b", 0.5, 0.0583, 0.1437], ["N", "2a", 0, 0.2185, 0.4501], ["N", "2b", 0.5, 0.4587, 0.7545]], "relaxed_in": "r²SCAN", "starting_structure": "a calculated one from the Open Quantum Materials Database"}, "values": {"r²SCAN_gap_without_the_coupling_eV": 1.48, "r²SCAN_gap_with_the_coupling_eV": 1.45, "valence_top_at": "zone-boundary point k = (0.5, 0, 0)", "conduction_bottom_at": "near k = (0.02, 0, 0)", "valence_spin_splitting_meV": 0, "valence_spin_splitting_coefficient_α_eV_Å": "under 0.05", "conduction_spin_splitting_meV": 35, "conduction_spin_splitting_coefficient_α_eV_Å": 0.55}, "measured": ["Measured on LaTaON2 (C2/m): band gap 1.99 eV (powder, diffuse reflectance).", "Measured on LaTaON2 (perovskite): optical gap 2.0 eV (powder, 298 K, diffuse reflectance onset).", "Measured on LaTaON2 (phase not stated): optical gap 2.0 eV (powder, diffuse reflectance onset)."], "ground_state": {"method": "r²SCAN", "program": "dft", "energy_above_hull_meV_per_atom": 11, "magnetic_order": "none"}, "notes_on_the_results": {"notes": ["Without the coupling, neither edge is a threefold level that lies clear of the other bands, so no split-off energy is given.", "Spins at the valence edge: the band's two branches lie within 1 meV of each other. Near the zone-boundary point k = (0.5, 0, 0) they have no splitting that is linear in k, or one with a coefficient under 0.05 eV Å. The fit gives about 0.015, which is too small to be resolved here.", "Spins at the conduction edge: the band's two branches lie 35 meV apart. The edge lies 0.032 Å⁻¹ from Γ, where time reversal makes them meet, and 7.0 meV lower than the band there. Near Γ they part by 2αk, with a linear coefficient α of 0.55 eV Å along [1 0 0], 0.17 along [0 1 0], and next to nothing at right angles to both. The spins keep mostly to one axis, along [0 1 0]. Their component along it makes up 91% of their squared length, with each direction of k weighted by its splitting squared. Rashba's pattern makes up 78% of the spins' squared length, with the same weights.", "The remaining notes are on the crystal's structure and ground state.", "The crystal lies 11 meV per atom above another structure of this formula, one from OQMD in space group P1."]}, "run_times": {"this_property": ["r²SCAN+SOC single point with band energies (10 atoms, 72 k-points, with a search for the band edges over many further k-points): 18 s on 16 vCPUs (AMD EPYC)."]}}